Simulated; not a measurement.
{"formula": "Co2TaTe2", "space_group": "Pnma", "property": "electric field gradients and quadrupole couplings", "method": {"name": "r²SCAN+rVV10", "program": "dft", "known_error": "In our tests on 74 crystals, none a known magnet or with a U, 83 quadrupole couplings lay typically 10% from the measured ones, but small ones can be far off, and in four salts with nearly degenerate d orbitals Fe's Mössbauer splittings were mostly 1.6 to 3 times too large."}, "notes": ["The gradients are for atoms at rest. Vzz is the tensor's principal value of largest size. A coupling is the size of eQVzz/h, for the isotope's tabulated quadrupole moment Q (Stone, IAEA, INDC(NDS)-0833, 2021). A site's number counts its element's sites in the structure's order.", "Spin–orbit coupling is left out, which can move the gradients at and beside Ta and Te. In our tests it moved some heavy elements' by next to nothing, and Bi's in Bi₂Se₃ by over half.", "The gradients are those of the magnetic state, whose order, uneven filling of the orbitals or slight distortion can give a site a gradient or an asymmetry that the structure's symmetry forbids. Where it makes a site's atoms differ, the largest is given. An NQR line leaves out the hyperfine field of that order, which would split it.", "The remaining notes are on the crystal's structure and ground state.", "r²SCAN+rVV10 can give a metal moments that are too large, or that the real one lacks, and can choose the wrong order.", "r²SCAN puts the magnetic metals Cr, Fe and Co too low in energy beside many of their compounds, so this crystal's energy above the hull may be too high."], "caution": "Some of these results are doubtful; see the notes after them.", "structure": {"cell": {"a": 18.21, "b": 6.601, "c": 6.58}, "sites": [["Co", "8d", 0.1844, 0.0345, 0.0409], ["Co", "8d", 0.1845, 0.0355, 0.6552], ["Ta", "4c", 0.2342, 0.25, 0.3477], ["Ta", "4c", 0.2775, 0.25, 0.8484], ["Te", "4c", 0.0893, 0.25, 0.8491], ["Te", "4c", 0.3887, 0.25, 0.346], ["Te", "8d", 0.0978, 0.006, 0.3482]], "relaxed_in": "r²SCAN+rVV10", "starting_structure": "a calculated one from the Materials Project"}, "values": {"sites": {"Co1": {"Vzz_1e21_V_per_m2": 4.72, "asymmetry": 0.29, "Vzz_axis": "at 80° to its shortest bond (to Co)", "isotope": "59Co", "quadrupole_coupling_size_MHz": 47.9, "highest_NQR_line_MHz": 10.2}, "Co2": {"Vzz_1e21_V_per_m2": 4.51, "asymmetry": 0.33, "Vzz_axis": "at 80° to its shortest bond (to Co)", "isotope": "59Co", "quadrupole_coupling_size_MHz": 45.8, "highest_NQR_line_MHz": 9.7}, "Ta1": {"Vzz_1e21_V_per_m2": 19.1, "asymmetry": 0.35, "isotope": "181Ta", "quadrupole_coupling_size_MHz": 1466, "highest_NQR_line_MHz": 310}, "Ta2": {"Vzz_1e21_V_per_m2": -9.33, "asymmetry": 0.26, "isotope": "181Ta", "quadrupole_coupling_size_MHz": 715, "highest_NQR_line_MHz": 152}, "Te1": {"Vzz_1e21_V_per_m2": 13.4, "asymmetry": 0.18}, "Te2": {"Vzz_1e21_V_per_m2": 21.8, "asymmetry": 0.88}, "Te3": {"Vzz_1e21_V_per_m2": -17.5, "asymmetry": 0.88}}}, "ground_state": {"method": "r²SCAN+rVV10", "program": "dft", "energy_above_hull_meV_per_atom": 52, "magnetic_order": "antiferromagnetic"}, "notes_on_the_results": {"notes": ["By Löwdin's projections, Co1's d orbitals hold 7.86 electrons, and dxy + dx²−y² − (dxz + dyz)/2 − dz² is +0.07, with z along the axis of Vzz; Co2's d orbitals hold 7.86 electrons, and dxy + dx²−y² − (dxz + dyz)/2 − dz² is +0.06, with z along the axis of Vzz. These counts move charge from anions to cations, so they compare only between sites with like neighbours, and to about 0.03 electron. A positive imbalance makes Vzz more positive, but uneven p orbitals, which aren't counted, often outweigh it.", "At Ta1, Ta2, Te1, Te2 and Te3, a coarser mesh of k-points may change the gradient by up to a quarter, or by 0.04 × 10²¹ V/m² where it is small.", "Where the asymmetry is near 1, Vzz's sign and axis say little."]}, "run_times": {"this_property": ["r²SCAN+rVV10 single point with electric field gradients, 2 runs (40 atoms, spin-polarised): 7.2 min (80 k-points) and 21 min (128 k-points) on 16 vCPUs (AMD EPYC).", "r²SCAN+rVV10 single point (40 atoms, 120 k-points, spin-polarised): 18 min on 16 vCPUs (AMD EPYC).", "Together these used 12 vCPU-hours."]}}